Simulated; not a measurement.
{"formula": "C10H10Cl6N2O2U", "space_group": "P-1", "property": "Bader charges", "method": {"name": "r²SCAN+rVV10, with Bader's analysis of the density", "program": "our DFT code", "known_error": "In our tests on over 100 crystals, our DFT code's and VASP's mean charges of an element differed by 0.01 e in the median, and by about 0.3 e at most, in perchlorates, where our DFT code's match a calculation with all the electrons."}, "notes": ["Sites are numbered by element in the order of the structure's list, and are given only where an element's atoms differ by 0.05 e or more.", "A Bader charge is not an oxidation state: in a salt it's usually smaller, and in an alloy it also counts how the atoms share the space.", "Our own script averages the atoms' charges, and gives any maximum of the density on a bond between two like atoms of a non-metal or metalloid to those atoms.", "The values leave out spin–orbit coupling.", "The remaining notes are on the crystal's structure and ground state.", "In a crystal of molecules, the gap in r²SCAN+rVV10 was typically 35 to 45% narrower than by G₀W₀ in our tests.", "With spin–orbit coupling a gap in r²SCAN+rVV10 is usually too narrow, so it needn't be nearer the real one than the gap without."], "values": {"mean_charges_e": {"N": -1.34, "H": 0.23, "U": 2.88, "C": 0.25, "O": -0.93, "Cl": -0.51}, "charges_of_unlike_sites_e": {"H1": 0.14, "H2": 0.16, "H3": 0.16, "H4": 0.16, "H5": 0.51, "C1": 0.07, "C2": 0.52, "C3": 0.07, "C4": 0.5, "C5": 0.07, "Cl1": -0.69, "Cl2": -0.66, "Cl3": -0.17}, "mean_basin_volumes_Å3": {"N": 12.2, "H": 5.2, "U": 16.1, "C": 10.2, "O": 17.6, "Cl": 31.7}}, "structure": {"cell": {"a": 6.899, "b": 7.82, "c": 8.879, "alpha": 89.22, "beta": 73.73, "gamma": 73.05}, "sites": [["N", "2i", 0.4635, 0.7564, 0.2144], ["H", "2i", 0.1218, 0.7462, 0.5615], ["H", "2i", 0.2638, 0.9602, 0.3798], ["H", "2i", 0.3332, 0.4519, 0.9464], ["H", "2i", 0.4594, 0.6842, 0.7808], ["H", "2i", 0.4828, 0.1534, 0.8573], ["U", "1a", 0, 0, 0], ["C", "2i", 0.2385, 0.6985, 0.449], ["C", "2i", 0.3149, 0.8171, 0.3516], ["C", "2i", 0.3202, 0.5168, 0.4002], ["C", "2i", 0.4548, 0.4179, 0.8346], ["C", "2i", 0.4748, 0.4568, 0.257], ["O", "2i", 0.1745, 0.7885, 0.0201], ["Cl", "2i", 0.2245, 0.1666, 0.1167], ["Cl", "2i", 0.2475, 0.0054, 0.7124], ["Cl", "2i", 0.2383, 0.3627, 0.52]], "relaxed_in": "r²SCAN+rVV10", "starting_structure": "a measured one from the Crystallography Open Database"}, "ground_state": {"method": "r²SCAN+rVV10", "program": "our DFT code", "energy_above_hull_meV_per_atom": 196, "magnetic_order": "none"}, "notes_on_the_results": {"notes": ["The basins leave out 4% of the cell, where the density is under 0.001 electrons per bohr³."]}, "run_times": {"this_property": ["Our DFT code, r²SCAN+rVV10 single point with Bader charges (31 atoms, 96 k-points): 42 s on 16 vCPUs (AMD EPYC)."]}}